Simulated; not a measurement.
{"film": "Ru", "face": "Ru(0001)", "precursor": "Ru(acac)2(CO)2", "co_reactants": ["N2O"], "abbreviations": {"Hacac": "acetylacetone (enol), C5H8O2", "acac": "acetylacetonate, C5H7O2"}, "about": "A calculated cycle of thermal atomic layer deposition (ALD), in growth on one face of the film itself, so it says nothing of nucleation on another material. Its values are calculated, and use a measurement only where they say so. The precursor and the process may never have been tried, and volatility wasn't calculated. * marks an adsorbed species, (g) a gas and (s) a solid. Formulas show which atoms are joined, and no multiple bonds.", "caveat": "In rev-vdW-DF2's tests of this slab with Cl, CO and an adatom, a finer k-mesh than the energies' moved an energy of adsorption by up to 0.01 eV (0.5%), a wider cell (where the site was the same) by 0.01 eV (0.6%), and more held layers by 0.07 eV (3.3%), where the percentages are of those energies' mean size.", "series": ["Thermal ALD on Ru(0001) with N2O, in which the metal's precursor changes", "Thermal ALD on Ru(0001) from Ru(acac)2(CO)2, in which the co-reactant changes", "Thermal ALD from Ru(acac)2(CO)2 and N2O, in which the film or its face changes"], "conditions": "Ru(acac)2(CO)2 at 10 Pa for 2 s, then N2O at 100 Pa for 10 s, each followed by 5 s in vacuum.", "method": {"slab": "The slab was cut from the crystal at rev-vdW-DF2's lattice (a = 2.711, c = 4.276 Å), and is 6.4 Å thick, with its lowest 50% of atoms held.", "dft": "Plane-wave PAW DFT in our DFT code. Each adsorbed fragment and each step was calculated alone on a slab about 11 to 14 Å wide. Learned potentials proposed poses and paths, and rev-vdW-DF2 gave the structures and the adsorbates' harmonic vibrations. r²SCAN+rVV10, optB88-vdW and RPBE are single points on those. optB88-vdW is close kin to rev-vdW-DF2, so their agreement shows little. RPBE has no dispersion, and can leave a molecule unbound on those structures, which acts as a false barrier to its landing, so its kinetics means little for bulky precursors.", "network": "The steps were listed by rule: the loss of each ligand, the scissions of small fragments, chosen transfers of H and of ligands, and the ways to volatile products. A step outside that list may be faster. A metal complex or silane that any of our cycles doses is taken only in the pose in which it lands, even where a step makes it on the face. Some have a form that is lower by 0.2 to about 2 eV, so such a step can be far too slow. A larger ligand breaks down only by the one or two routes that a rough search with the learned potential PET-MAD found easiest, and takes H in one order. That choice matters: for one Ru precursor, adding other cycles' carbon fragments cut the growth 7 to 600 times, and the precursor's own deposition thousands of times.", "rates": "Harmonic transition-state theory, on the adsorbates' own modes less a saddle's lowest, with those under 50 cm⁻¹ raised to that, and ideal gases with their full entropy. There's no tunnelling, and equivalent paths count once. Diffusion and a molecule's landing in its adsorbed state are assumed to have no barrier. An atom joins or leaves a solid, with no barrier, as a bare adatom. On a flat face a lone one usually lies well above the solid, so the last ligand may leave more easily at a real step or island. A metal atom can also do so with one of the face's O, as at a kink, and in a further run with one halogen. Either can give etching, which may or may not be real. Where DFT's layers of a compound film's own elements, or of Al or Zn, gather into islands, atoms also pass straight between those and the solids, which can speed etching as well as growth, though a step's values are a lone adatom's. Other atoms first have to leave theirs.", "simulation": "Our own mean-field rate equations, with 15 sites a nm² and nothing fitted to measurements, ran from the clean face for up to 100 cycles. Residues can go on building up for thousands, so even a growth that isn't marked as still changing may later fall, or stop. By-products never return, one with a metal, Si or B but no C or H leaves no faster than its vapour pressure in that functional allows (where it isn't also a reactant, and the calculated solids and 100 Pa of O2 can make it up; RPBE's is often many powers of ten above the others', and can give false etching), and the face keeps its structure. In a cycle, residues stay on top and block the face, and a solid that their chemical potentials favour is only noted. The precursor was also run by itself, on the steps that all its cycles on this face share, and once more with its metal's carbides, nitrides, oxides and phosphides free to grow and one atomic layer of the film within reach. Any carbon of its own can also become graphite, with no barrier, in a third such run, and in no other. In those three its own O, and its N except on a nitride, are crowded as its other fragments are. No other solid has a surface of its own, so the model can miss the growth of an oxide that ends a real window. The cycles ended sooner only where they repeated exactly, or were very slow to integrate. Any others are marked as still changing if their deposit varied by over 5% plus 0.005 atoms a nm² in the last 30, unless they swing. A swing's mean can depend on the time steps. Bare foreign adatoms that are under 1e-20 a site name no solid, unless the face also holds islands of them, or bare carbon chains.", "crowding": "A fragment's binding weakens as in DFT's layers of it, or of one with the same two or more atoms other than H, and steeply beyond the densest, which a small cell can make too sharp for a large ligand. Any other, and NH3, is raised by the layer's spreading pressure times its van der Waals footprint, and if it's volatile by at most its binding. Any attraction in DFT's layers is left out, unless single atoms gather into islands. A gas with a calculated vapour pressure counts as volatile above 1e-4 Pa, a sharp switch that can itself start or stop the growth. Only this cycle's own layers lend their curves, so another cycle on this face may crowd the same fragment differently. A molecule that may lie on top of the layer takes almost no room, so one that evaporates slowly can pile up past a layer. A metal complex's saddle is raised as its reactants are, and any other by the mean of its two sides. There are no hydrogen bonds between unlike species, so NH3 and H2O are hindered too much. In 5678 of our rev-vdW-DF2 calculations of a fragment or a saddle in a layer of another, made after this rule was chosen, the mean rise was 0.52 eV, and 0.80 eV by this rule, whose mean error was 0.50 eV (77% of the rises' mean size). 40% of those layers were of O, CO, Cl or F, and 75% on pure metals. A full layer can jam, since a step's products need their whole size in it, which can give a false lack of growth. Growth can be very sensitive to those sizes: making one residue 7% smaller cut one cycle's a hundredfold, and giving fragments that differ only in H their own sizes, in place of one, moved some onsets by over 200 K, in several functionals alike. The model also assumes that H crowds only H, that bare metal atoms crowd only each other, that a co-reactant's own O, N, halogen, Si, B, Al or Zn species crowd only each other (but for O beside a halide or oxide precursor), and that all the rest crowd each other. In DFT's layers those groups do crowd each other. The assumption stands in for a real layer's defects and for reactions on top of it, so the groups' amounts can add up to more than a real face holds. One further run has a single group. Where a layer was calculated in two cells, and its lone fragment binds more strongly in the wider one than in the narrower, that gain is left out, as is any smaller repulsion."}, "checks_against_measurements": ["This model missed our pass mark against published processes (70% of each outcome right, and temperatures within 50 K, better than guessing their median and 75% in order). So did an earlier version, whose cases guided its changes. It ran at its own doses, on flat faces, and is fitted to no case, but wasn't built blind to any. Growth counted, self-limited or not, at any temperature that the paper tried, unless one foreign solid stayed favoured. The figures are rev-vdW-DF2's. Its new cases are too few for a pass. Of 6 processes that grew the metal, it grew it in 3, but all of those are just old cases with one more dose. In 6 that grew an oxide or a nitride, it grew no metal, but nothing else either. For 7 precursors, its temperatures of decomposition were a mean 219 K from the published ones (42% of the absolute temperature; +162 K with its sign), or 120 K (23%; +40 K) if their carbon can become graphite, against 85 K for guessing their median. Many of the published ones are only upper bounds, and one is disputed. On the old cases, which are no test of the changes, it grew the metal in 19 of the 24 that did (RPBE in 4, and rev-vdW-DF2 in 2 if every adsorbate crowds every other), and wrongly in 3 of the 11 that didn't. It was off by 78 K (16%; +58 K) in 18 lowest reported temperatures of growth, against 47 K for guessing, and by 267 K (50%; +255 K) in 8 of decomposition, or 126 K (24%; +37 K) with graphite, against 86 K. Temperatures outside 50 to 650 °C count as those ends, and without graphite 9 of the 15 precursors didn't decompose below 650 °C. Most of the processes that grew the metal burn the ligands of Ru, Rh or Ir, and none confirms the model's growth from a chloride, or of a silicide or an aluminide.", "Against the tabulated enthalpies of 26 whole reactions of 12 precursors (halides, carbonyls and RuO₄), for each molecule of precursor, the mean absolute error was 1.57 eV (47% of the mean size) in rev-vdW-DF2, 1.59 (47%) in r²SCAN+rVV10, 1.94 (57%) in optB88-vdW and 1.76 (52%) in RPBE. Every one was too far uphill in every method, so the methods' spread doesn't show this error. VASP repeated three of them in all but RPBE, and was a further 0.05 to 0.36 eV uphill (2% to 13% of the error). In rev-vdW-DF2, 93 differences between them of over 0.3 eV (5.1 on average) were 15% off, and 95% had the right sign. So rev-vdW-DF2 missed our pass mark (0.5 eV and 15%). For 3 that burn two precursors' ligands, the mean absolute error was 5.53 eV (8.9% of the mean size) in rev-vdW-DF2, 4.46 (7.1%) in r²SCAN+rVV10, 5.67 (9.1%) in optB88-vdW and 4.88 (7.8%) in RPBE. So rev-vdW-DF2 missed our pass mark (the same).", "Against 15 barriers of small molecules on Ru, Rh, Ir and NiAl, derived from measurements (three are those of functionals that match molecular beams, one of them RPBE), the mean absolute error was 0.41 eV (46% of the mean size) in rev-vdW-DF2, 0.50 (55%) in r²SCAN+rVV10, 0.35 (39%) in optB88-vdW and 0.16 (18%) in RPBE. On average rev-vdW-DF2 put the 7 from the gas 0.56 eV (77%) too low, the 5 splittings on the surface 0.29 eV (31%) too low and the 3 recombinations 0.28 eV (22%) too high. In rev-vdW-DF2, 29 differences between them of over 0.2 eV (0.87 on average) were 58% off, and 86% had the right sign. So rev-vdW-DF2 missed our pass mark (0.2 eV and 25%, with differences under 50% off and 85% right in sign). RPBE met it. Trends between faces are barely tested. No measured case had a halogen, a precursor or a large ligand, or was on Mo or a silicide.", "Against 9 binding energies of H, O and small molecules on Ru, Rh and Ir, derived from measurements, the mean absolute error was 0.33 eV (29% of the mean size) in rev-vdW-DF2, 0.49 (43%) in r²SCAN+rVV10, 0.33 (29%) in optB88-vdW and 0.29 (25%) in RPBE. In rev-vdW-DF2, all of them were too strong. RPBE's error is mostly that of NH₃ and two alkanes, which it binds too weakly or not at all. In rev-vdW-DF2, 7 differences between them of over 0.2 eV (0.61 on average) were 25% off, and 100% had the right sign. So rev-vdW-DF2 missed our pass mark (0.2 eV and 25%, with differences under 50% off and 85% right in sign). Trends between faces are barely tested. No measured case had a halogen, a precursor or a large ligand, or was on Mo or a compound."], "this_network": {"fragments": 81, "steps": {"with a saddle": 143, "with no saddle on their lowest proposed path": 4, "with an estimated top": 4}, "layers": 17}, "how_steps_are_given": "Each functional's list is the reaction energy and the barrier (electronic, in eV), and log10 of the rate constant per second at 200, 300 and 400 °C. All are for the bare face, and count from reactants that lie apart, so crowding changes them. A rate is the constant times each reactant's coverage, and a landing's is for one site at its dose's pressure. The bonds and the prefactor are rev-vdW-DF2's, and the prefactor goes with the electronic barrier at 300 °C. The lists of fastest steps rank only scissions, chosen transfers and desorption, and not additions or most other reverse steps, which may be faster.", "cycle": {"simulation": "rev-vdW-DF2's at 350 °C", "outcome": "self-limited growth", "its last cycle's balance for each Ru atom, to two figures, without traces but with side reactions, which an endless supply of gas can make huge": "Ru(acac)2(CO)2(g) + 12 N2O(g) → Ru(s) + 5.5 CO2(g) + 0.23 HCN(g) + 6.3 CO(g) + 6.9 H2(g) + 11 N2(g) + 0.23 NO(g)", "route": "One closed route along that cycle's net flows, for one unit of Ru. Others run beside it, so its net reaction needn't be the balance.", "net": {"reaction": "Ru(acac)2(CO)2(g) + 18 N2O(g) → Ru(s) + 12 CO2(g) + 7 H2(g) + 18 N2(g)", "electronic energy, and free energy at 200, 300 and 400 °C with each gas at 1 bar, in eV": {"rev-vdW-DF2": [-39.25, -53.19, -55.63, -58.13], "r²SCAN+rVV10": [-40.46, -54.4, -56.84, -59.33], "optB88-vdW": [-40.77, -54.71, -57.16, -59.65], "RPBE": [-41.83, -55.77, -58.22, -60.71]}, "agreement": "The functionals agree on the sign at 300 °C, where they differ by up to 2.59 eV, or 5% of its mean size.", "by_other_methods": {"about": "Enthalpy at 298 K, partly from measurement. The gases and the solid's free atoms are in each method, in Gaussians, with rev-vdW-DF2's vibrations. The atoms condense by their elements' measured enthalpies of sublimation (CRC Handbook, 2000), and a compound forms from its elements in rev-vdW-DF2. It has no spin–orbit coupling, whose lowering of a heavy atom would put deposition further downhill. No rate or simulation uses it. Against the tabulated enthalpies of 12 reductions of gaseous halides and oxides by H₂, the mean absolute error was 0.46 eV (20% of the mean size) in ωB97M-V, 0.55 (23%) in ωB97M(2) and 0.35 (15%) in CCSD(T). So ωB97M-V missed our pass mark (0.5 eV and 15%). On the 26 reactions by which the slabs' methods were checked, the mean absolute error was 0.72 eV (21% of the mean size) in ωB97M-V, 0.85 (25%) in ωB97M(2) and 0.32 (9.4%) in CCSD(T). On the 3 that burn ligands, the mean absolute error was 1.68 eV (2.7% of the mean size) in ωB97M-V, 1.68 (2.7%) in ωB97M(2) and 0.32 (2.1%) in CCSD(T) (on the 1 that gave a value). No scored case had Rh or Ir.", "enthalpy_at_25_°C_eV": {"CCSD(T)": -53.45, "ωB97M-V": -53.44, "ωB97M(2)": -52.49}}}, "doses": [{"dose": "Ru(acac)2(CO)2", "sum": "Ru(acac)2(CO)2(g) + 6 O* → Ru(s) + 6 CO2(g) + 7 H2(g) + 3 C2*", "steps": [{"step": "Ru(acac)2(CO)2(g) → Ru(acac)2(CO)2*", "rev-vdW-DF2": [-2.88, 0.0, 3.6, 3.6, 3.6], "r²SCAN+rVV10": [-3.7, 0.0, 3.6, 3.6, 3.6], "optB88-vdW": [-2.76, 0.0, 3.6, 3.6, 3.6], "RPBE": [0.52, 0.52, -9.6, -8.7, -8.1]}, {"step": "Ru(acac)2(CO)2* → Ru(CH3C(O)CHC(CH2)O)(acac)(CO)2* + H*", "rev-vdW-DF2": [-1.63, 0.04, 13.0, 13.1, 13.1], "r²SCAN+rVV10": [-1.8, 0.05, 13.0, 13.1, 13.1], "optB88-vdW": [-1.52, 0.07, 13.0, 13.0, 13.0], "RPBE": [-0.78, 0.06, 13.0, 13.0, 13.1], "bonds_at_the_saddle": "C–H 1.41 Å", "log10_prefactor": 13.4}, {"step": "Ru(CH3C(O)CHC(CH2)O)(acac)(CO)2* → Ru(acac)(CO)2* + CH3C(O)CHC(CH2)O*", "note": "Its lowest proposed path had no saddle. Any further barrier is the height of a pose on that path over the lowest one.", "rev-vdW-DF2": [-0.63, 0.51, 7.4, 8.4, 9.0], "r²SCAN+rVV10": [-0.58, 0.58, 6.7, 7.7, 8.5], "optB88-vdW": [-0.45, 0.52, 7.3, 8.3, 8.9], "RPBE": [-0.52, 0.57, 6.7, 7.8, 8.5], "log10_prefactor": 12.8}, {"step": "Ru(acac)(CO)2* → Ru(acac)(CO)* + CO*", "rev-vdW-DF2": [0.14, 0.37, 10.6, 11.3, 11.9], "r²SCAN+rVV10": [0.18, 0.37, 10.5, 11.3, 11.8], "optB88-vdW": [-0.04, 0.27, 11.5, 12.1, 12.5], "RPBE": [-0.89, 0.07, 13.0, 13.1, 13.1], "bonds_at_the_saddle": "Ru–C 2.89 Å", "log10_prefactor": 14.5}, {"step": "Ru(acac)(CO)* → Ru(acac)* + CO*", "rev-vdW-DF2": [0.16, 0.18, 10.5, 10.7, 10.9], "r²SCAN+rVV10": [0.18, 0.18, 11.6, 11.6, 11.6], "optB88-vdW": [0.14, 0.27, 9.5, 9.9, 10.2], "RPBE": [0.0, 0.83, 3.6, 5.0, 6.0], "bonds_at_the_saddle": "Ru–C 2.34 Å", "log10_prefactor": 12.3}, {"step": "Ru(acac)* → Ru(CH3C(O)CHC(CH2)O)* + H*", "rev-vdW-DF2": [-0.72, 0.23, 10.7, 10.9, 11.0], "r²SCAN+rVV10": [-0.91, 0.08, 12.4, 12.2, 12.1], "optB88-vdW": [-0.56, 0.43, 8.6, 9.2, 9.5], "RPBE": [0.11, 1.06, 1.9, 3.6, 4.8], "bonds_at_the_saddle": "C–H 1.39 Å", "log10_prefactor": 12.9}, {"step": "Ru(CH3C(O)CHC(CH2)O)* → Ru* + CH3C(O)CHC(CH2)O*", "rev-vdW-DF2": [-0.05, 0.51, 7.1, 8.0, 8.7], "r²SCAN+rVV10": [-0.1, 0.51, 7.1, 8.0, 8.7], "optB88-vdW": [0.04, 0.51, 7.1, 8.0, 8.7], "RPBE": [0.18, 0.55, 6.7, 7.7, 8.4], "bonds_at_the_saddle": "Ru–O 2.33 Å", "log10_prefactor": 12.5}, {"step": "CH3C(O)CHC(CH2)O* → CH2C(O)CHC(CH2)O* + H*", "times": "2", "rev-vdW-DF2": [-0.6, 0.17, 11.9, 12.1, 12.2], "r²SCAN+rVV10": [-0.65, 0.18, 11.8, 12.0, 12.1], "optB88-vdW": [-0.53, 0.25, 11.0, 11.3, 11.5], "RPBE": [-0.47, 0.27, 10.9, 11.2, 11.4], "bonds_at_the_saddle": "C–H 1.44 Å", "log10_prefactor": 13.5}, {"step": "CH2C(O)CHC(CH2)O* → CH2C(O)CHC(CH)O* + H*", "times": "2", "rev-vdW-DF2": [0.43, 0.96, 4.6, 6.2, 7.2], "r²SCAN+rVV10": [0.42, 0.98, 4.4, 6.0, 7.1], "optB88-vdW": [0.56, 1.09, 3.3, 5.0, 6.3], "RPBE": [0.59, 1.13, 2.9, 4.7, 6.0], "bonds_at_the_saddle": "C–H 1.65 Å", "log10_prefactor": 14.6}, {"step": "CH2C(O)CHC(CH)O* → CH2C(O)CHC(C)O* + H*", "times": "2", "rev-vdW-DF2": [-0.2, 0.45, 9.4, 10.1, 10.6], "r²SCAN+rVV10": [-0.29, 0.41, 9.9, 10.5, 10.9], "optB88-vdW": [-0.16, 0.5, 8.9, 9.7, 10.2], "RPBE": [-0.2, 0.45, 9.4, 10.1, 10.5], "bonds_at_the_saddle": "C–H 1.62 Å", "log10_prefactor": 14.0}, {"step": "CH2C(O)CHC(C)O* → CH2C(CH)O* + CCO*", "times": "2", "rev-vdW-DF2": [0.13, 0.92, 5.1, 6.7, 7.9], "r²SCAN+rVV10": [0.21, 1.06, 3.6, 5.5, 6.9], "optB88-vdW": [0.12, 0.91, 5.2, 6.8, 8.0], "RPBE": [-0.25, 0.66, 7.9, 9.1, 9.9], "bonds_at_the_saddle": "C–C 1.93 Å", "log10_prefactor": 14.9}, {"step": "CH2C(CH)O* → CH2C(C)O* + H*", "times": "2", "rev-vdW-DF2": [-0.27, 0.37, 10.2, 10.7, 11.1], "r²SCAN+rVV10": [-0.33, 0.36, 10.3, 10.8, 11.2], "optB88-vdW": [-0.23, 0.41, 9.7, 10.3, 10.8], "RPBE": [-0.22, 0.41, 9.7, 10.3, 10.8], "bonds_at_the_saddle": "C–H 1.61 Å", "log10_prefactor": 14.0}, {"step": "CH2C(C)O* → CCO* + CH2*", "times": "2", "rev-vdW-DF2": [-0.27, 0.54, 8.8, 9.7, 10.3], "r²SCAN+rVV10": [-0.24, 0.63, 7.9, 9.0, 9.7], "optB88-vdW": [-0.24, 0.61, 8.1, 9.1, 9.8], "RPBE": [-0.49, 0.41, 10.3, 10.9, 11.3], "bonds_at_the_saddle": "C–C 1.91 Å", "log10_prefactor": 14.5}, {"step": "CCO* → CO* + C*", "times": "4", "rev-vdW-DF2": [-0.63, 0.38, 9.0, 9.6, 10.0], "r²SCAN+rVV10": [-0.81, 0.31, 9.7, 10.2, 10.6], "optB88-vdW": [-0.62, 0.43, 8.4, 9.2, 9.7], "RPBE": [-0.59, 0.44, 8.4, 9.1, 9.6], "bonds_at_the_saddle": "C–C 1.76 Å", "log10_prefactor": 13.0}, {"step": "CO* + O* → CO2*", "times": "6", "rev-vdW-DF2": [1.39, 1.67, -4.9, -1.8, 0.4], "r²SCAN+rVV10": [1.45, 1.85, -6.7, -3.3, -0.9], "optB88-vdW": [1.46, 1.68, -5.0, -1.9, 0.3], "RPBE": [1.5, 1.68, -4.9, -1.8, 0.3], "bonds_at_the_saddle": "O–C 1.69 Å", "log10_prefactor": 12.9}, {"step": "CO2* → CO2(g)", "times": "6", "rev-vdW-DF2": [0.5, 0.5, 10.9, 11.8, 12.4], "r²SCAN+rVV10": [0.74, 0.74, 8.3, 9.7, 10.6], "optB88-vdW": [0.45, 0.45, 11.4, 12.2, 12.8], "RPBE": [-0.37, 0.0, 13.0, 13.1, 13.1], "log10_prefactor": 16.2}, {"step": "CH2* → CH* + H*", "times": "2", "rev-vdW-DF2": [-0.59, 0.07, 12.9, 12.9, 13.0], "r²SCAN+rVV10": [-0.65, 0.06, 13.0, 13.0, 13.0], "optB88-vdW": [-0.57, 0.08, 12.7, 12.8, 12.8], "RPBE": [-0.55, 0.07, 12.8, 12.9, 12.9], "bonds_at_the_saddle": "C–H 1.50 Å", "log10_prefactor": 13.5}, {"step": "Ru* → Ru(s)", "reaction_energy_eV": {"rev-vdW-DF2": -1.34, "r²SCAN+rVV10": -1.37, "optB88-vdW": -1.26, "RPBE": -1.24}}, {"step": "CH* + C* → CHC*", "times": "3", "rev-vdW-DF2": [0.3, 1.35, -1.4, 1.1, 2.9], "r²SCAN+rVV10": [0.41, 1.48, -2.8, 0.0, 1.9], "optB88-vdW": [0.32, 1.36, -1.5, 1.1, 2.8], "RPBE": [0.26, 1.31, -0.9, 1.5, 3.2], "bonds_at_the_saddle": "C–C 2.12 Å", "log10_prefactor": 13.0}, {"step": "CHC* → C2* + H*", "times": "3", "rev-vdW-DF2": [0.48, 1.31, 0.7, 2.9, 4.5], "r²SCAN+rVV10": [0.42, 1.31, 0.7, 2.9, 4.5], "optB88-vdW": [0.52, 1.35, 0.3, 2.6, 4.2], "RPBE": [0.55, 1.37, 0.0, 2.4, 4.0], "bonds_at_the_saddle": "C–H 1.60 Å", "log10_prefactor": 14.4}, {"step": "C* + H* → CH*", "rev-vdW-DF2": [-0.05, 0.79, 4.9, 6.4, 7.5], "r²SCAN+rVV10": [0.04, 0.86, 4.2, 5.8, 7.0], "optB88-vdW": [-0.11, 0.79, 5.0, 6.4, 7.5], "RPBE": [-0.12, 0.78, 5.1, 6.6, 7.6], "bonds_at_the_saddle": "C–H 1.62 Å", "log10_prefactor": 13.4}, {"step": "2 H* → H2*, with no saddle by assumption", "times": "7", "note": "Many starts of H2* fell apart as they relaxed on the learned potential PET-MAD, so the simulation lets it split and rejoin with no saddle, beside any path that has one. DFT didn't test that.", "reaction_energy_eV": {"rev-vdW-DF2": 0.71, "r²SCAN+rVV10": 0.77, "optB88-vdW": 0.67, "RPBE": 0.66}}, {"step": "H2* → H2(g)", "times": "7", "rev-vdW-DF2": [0.52, 0.52, 9.1, 9.9, 10.5], "r²SCAN+rVV10": [0.69, 0.69, 7.3, 8.5, 9.3], "optB88-vdW": [0.44, 0.44, 9.9, 10.6, 11.1], "RPBE": [0.28, 0.28, 11.6, 12.0, 12.3], "log10_prefactor": 14.5}]}, {"dose": "N2O", "sum": "18 N2O(g) + 3 C2* → 6 CO2(g) + 18 N2(g) + 6 O*", "steps": [{"step": "N2O(g) → N2O*", "times": "18", "rev-vdW-DF2": [-1.25, 0.0, 5.1, 5.0, 5.0], "r²SCAN+rVV10": [-1.47, 0.0, 5.1, 5.0, 5.0], "optB88-vdW": [-1.22, 0.0, 5.1, 5.0, 5.0], "RPBE": [-0.2, 0.0, 3.6, 3.3, 3.1]}, {"step": "N2O* → N2* + O*", "times": "18", "rev-vdW-DF2": [-2.83, 0.04, 12.1, 12.2, 12.2], "r²SCAN+rVV10": [-2.99, 0.02, 12.3, 12.3, 12.4], "optB88-vdW": [-2.95, 0.04, 12.1, 12.2, 12.2], "RPBE": [-3.04, 0.08, 11.7, 11.9, 12.0], "bonds_at_the_saddle": "N–O 1.43 Å", "log10_prefactor": 12.6}, {"step": "C2* + O* → CCO*", "times": "3", "rev-vdW-DF2": [0.15, 2.1, -9.1, -5.2, -2.5], "r²SCAN+rVV10": [0.38, 2.34, -11.6, -7.3, -4.2], "optB88-vdW": [0.06, 2.11, -9.2, -5.3, -2.5], "RPBE": [-0.3, 2.02, -8.3, -4.5, -1.9], "bonds_at_the_saddle": "C–O 1.78 Å", "log10_prefactor": 13.3}, {"step": "CCO* → CO* + C*", "times": "3", "values": "as above"}, {"step": "N2* → N2(g)", "times": "18", "rev-vdW-DF2": [0.74, 0.74, 8.0, 9.2, 10.1], "r²SCAN+rVV10": [0.84, 0.84, 7.0, 8.4, 9.3], "optB88-vdW": [0.73, 0.73, 8.1, 9.3, 10.2], "RPBE": [0.31, 0.31, 12.6, 13.0, 13.1], "log10_prefactor": 15.8}, {"step": "C* + O* → CO*", "times": "3", "rev-vdW-DF2": [0.25, 2.28, -10.4, -6.1, -3.2], "r²SCAN+rVV10": [0.44, 2.51, -12.7, -8.1, -4.8], "optB88-vdW": [0.18, 2.3, -10.6, -6.3, -3.3], "RPBE": [-0.21, 2.21, -9.6, -5.5, -2.6], "bonds_at_the_saddle": "C–O 1.77 Å", "log10_prefactor": 13.9}, {"step": "CO* + O* → CO2*", "times": "6", "values": "as above"}, {"step": "CO2* → CO2(g)", "times": "6", "values": "as above"}]}]}, "competing_reactions": {"fastest_steps_of_each_reactant_and_ligand": {"Ru(acac)2(CO)2*": [{"step": "Ru(acac)2(CO)2* → Ru(CH3C(O)CHC(CH2)O)(acac)(CO)2* + H*", "values": "as above"}, {"step": "Ru(acac)2(CO)2* → Ru(acac)2(CO)* + CO*", "rev-vdW-DF2": [-1.41, 0.1, 11.3, 11.6, 11.8], "r²SCAN+rVV10": [-1.51, 0.24, 9.8, 10.4, 10.8], "optB88-vdW": [-1.33, 0.02, 12.2, 12.3, 12.4], "RPBE": [-0.73, 0.04, 12.0, 12.2, 12.3], "bonds_at_the_saddle": "Ru–C 2.38 Å", "log10_prefactor": 12.5}, {"step": "Ru(acac)2(CO)2* → Ru(acac)(CO)2* + acac*", "note": "Its top is the highest of several saddles.", "rev-vdW-DF2": [-1.73, 0.7, 5.7, 7.0, 8.0], "r²SCAN+rVV10": [-1.67, 0.76, 5.0, 6.5, 7.6], "optB88-vdW": [-1.52, 0.62, 6.5, 7.7, 8.6], "RPBE": [-0.88, 0.78, 4.8, 6.3, 7.4], "bonds_at_the_saddle": "Ru–O 2.09 Å", "log10_prefactor": 13.2}, {"step": "Ru(acac)2(CO)2* → Ru(acac)2(CO)2(g)", "rev-vdW-DF2": [2.88, 2.88, -10.0, -4.5, -0.7], "r²SCAN+rVV10": [3.7, 3.7, -18.8, -11.7, -6.8], "optB88-vdW": [2.76, 2.76, -8.8, -3.5, 0.2], "RPBE": [-0.52, 0.0, 13.0, 13.1, 13.1], "log10_prefactor": 20.8}], "N2O*": [{"step": "N2O* → NO* + N*", "rev-vdW-DF2": [-2.16, 0.07, 12.2, 12.3, 12.4], "r²SCAN+rVV10": [-2.24, 0.1, 11.9, 12.1, 12.2], "optB88-vdW": [-2.15, 0.07, 12.2, 12.4, 12.4], "RPBE": [-2.19, 0.05, 12.4, 12.5, 12.5], "bonds_at_the_saddle": "N–N 1.62 Å", "log10_prefactor": 12.9}, {"step": "N2O* → N2* + O*", "values": "as above"}, {"step": "N2O* → N2O(g)", "rev-vdW-DF2": [1.25, 1.25, 3.3, 5.6, 7.2], "r²SCAN+rVV10": [1.47, 1.47, 1.0, 3.7, 5.6], "optB88-vdW": [1.22, 1.22, 3.7, 5.9, 7.5], "RPBE": [0.2, 0.2, 13.0, 13.1, 13.1], "log10_prefactor": 16.6}], "acac*": [{"step": "acac* → CH3C(O)CHC(CH2)O* + H*", "rev-vdW-DF2": [-0.54, 0.24, 12.0, 12.2, 12.4], "r²SCAN+rVV10": [-0.72, 0.12, 13.0, 13.1, 13.1], "optB88-vdW": [-0.45, 0.34, 11.0, 11.4, 11.7], "RPBE": [-0.41, 0.34, 11.0, 11.4, 11.7], "bonds_at_the_saddle": "C–H 1.43 Å", "log10_prefactor": 14.4}, {"step": "acac* + O* → CH3C(O)CHC(CH2)O* + OH*", "rev-vdW-DF2": [0.19, 1.3, 1.2, 3.3, 4.8], "r²SCAN+rVV10": [0.09, 1.3, 1.2, 3.3, 4.8], "optB88-vdW": [0.24, 1.4, 0.1, 2.4, 4.0], "RPBE": [0.25, 1.36, 0.6, 2.8, 4.4], "bonds_at_the_saddle": "C–H 1.44 Å, H–O 1.39 Å", "log10_prefactor": 14.8}], "CO*": [{"step": "CO* → CO(g)", "rev-vdW-DF2": [2.03, 2.03, -5.3, -1.7, 0.8], "r²SCAN+rVV10": [2.22, 2.22, -7.3, -3.4, -0.6], "optB88-vdW": [1.99, 1.99, -4.8, -1.3, 1.1], "RPBE": [1.65, 1.65, -1.2, 1.7, 3.7], "log10_prefactor": 16.2}, {"step": "CO* → C* + O*", "rev-vdW-DF2": [-0.25, 2.03, -8.7, -5.1, -2.5], "r²SCAN+rVV10": [-0.44, 2.07, -9.1, -5.4, -2.8], "optB88-vdW": [-0.18, 2.13, -9.8, -5.9, -3.2], "RPBE": [0.21, 2.42, -12.9, -8.5, -5.4], "bonds_at_the_saddle": "C–O 1.77 Å", "log10_prefactor": 12.8}]}, "the_precursor_alone": {"about": "One dose and purge of the precursor on the clean face at 400 °C, in rev-vdW-DF2's simulation.", "gases_given_off_less_taken_up_per_nm2": {"H2(g)": 13, "CO(g)": 11, "Ru(acac)2(CO)2(g)": -1.9}, "left_on_each_nm2": {"C2*": 5.2, "C*": 0.55, "CHC*": 0.12, "CH*": 0.067}, "one_of_its_routes": "Ru(acac)2(CO)2(g) → Ru(s) + 6 CO(g) + 7 H2(g) + 3 C2*", "steps": [{"step": "Ru(acac)2(CO)2(g) → Ru(acac)2(CO)2*", "values": "as above"}, {"step": "Ru(acac)2(CO)2* → Ru(CH3C(O)CHC(CH2)O)(acac)(CO)2* + H*", "values": "as above"}, {"step": "Ru(CH3C(O)CHC(CH2)O)(acac)(CO)2* → Ru(acac)(CO)2* + CH3C(O)CHC(CH2)O*", "values": "as above"}, {"step": "Ru(acac)(CO)2* → Ru(acac)(CO)* + CO*", "values": "as above"}, {"step": "Ru(acac)(CO)* → Ru(acac)* + CO*", "values": "as above"}, {"step": "Ru(acac)* → Ru(CH3C(O)CHC(CH2)O)* + H*", "values": "as above"}, {"step": "Ru(CH3C(O)CHC(CH2)O)* → Ru* + CH3C(O)CHC(CH2)O*", "values": "as above"}, {"step": "CH3C(O)CHC(CH2)O* → CH2C(O)CHC(CH2)O* + H*", "times": "2", "values": "as above"}, {"step": "CH2C(O)CHC(CH2)O* → CH2C(O)CHC(CH)O* + H*", "times": "2", "values": "as above"}, {"step": "CH2C(O)CHC(CH)O* → CH2C(O)CHC(C)O* + H*", "times": "2", "values": "as above"}, {"step": "CH2C(O)CHC(C)O* → CH2C(CH)O* + CCO*", "times": "2", "values": "as above"}, {"step": "CH2C(CH)O* → CH2C(C)O* + H*", "times": "2", "values": "as above"}, {"step": "CH2C(C)O* → CCO* + CH2*", "times": "2", "values": "as above"}, {"step": "CCO* → CO* + C*", "times": "4", "values": "as above"}, {"step": "CO* → CO(g)", "times": "6", "values": "as above"}, {"step": "CH2* → CH* + H*", "times": "2", "values": "as above"}, {"step": "Ru* → Ru(s)", "values": "as above"}, {"step": "CH* + C* → CHC*", "times": "3", "values": "as above"}, {"step": "CHC* → C2* + H*", "times": "3", "values": "as above"}, {"step": "C* + H* → CH*", "values": "as above"}, {"step": "2 H* → H2*, with no saddle by assumption", "times": "7", "values": "as above"}, {"step": "H2* → H2(g)", "times": "7", "values": "as above"}]}, "by_thermodynamics": {"about": "Each reactant's most favourable overall reaction by itself or with the film, whatever its rate, among the calculated solids and this network's gases, by rev-vdW-DF2's free energy at 300 °C.", "Ru(acac)2(CO)2": {"reaction": "Ru(acac)2(CO)2(g) → Ru(s) + 11/2 C(s) + 3 CO2(g) + 7/2 CH4(g)", "electronic energy, and free energy at 200, 300 and 400 °C with each gas at 1 bar, in eV": {"rev-vdW-DF2": [-3.04, -6.67, -7.35, -8.02], "r²SCAN+rVV10": [-2.85, -6.47, -7.16, -7.82], "optB88-vdW": [-2.87, -6.49, -7.18, -7.85], "RPBE": [-3.36, -6.99, -7.67, -8.34]}, "agreement": "The functionals agree on the sign at 300 °C, where they differ by up to 0.51 eV, or 7% of its mean size."}, "N2O": {"reaction": "1/2 Ru(s) + N2O(g) → 1/2 RuO2(s) + N2(g)", "electronic energy, and free energy at 200, 300 and 400 °C with each gas at 1 bar, in eV": {"rev-vdW-DF2": [-2.04, -1.99, -1.97, -1.95], "r²SCAN+rVV10": [-2.28, -2.23, -2.21, -2.2], "optB88-vdW": [-2.26, -2.21, -2.19, -2.17], "RPBE": [-1.65, -1.6, -1.58, -1.56]}, "agreement": "The functionals agree on the sign at 300 °C, where they differ by up to 0.63 eV, or 32% of its mean size."}}, "decomposition_in_the_gas": {"method": "Single points in Gaussian bases in our DFT code, on PBE0-D3(BJ) structures, for the single steps that a search with the learned potential OrbMol-v2 found likeliest. Saddles have transition-state theory's rates, and bonds that break without one a ceiling, from rejoining at every collision. The rates are for 10 Pa of the vapour in 100 Pa of N2, and are forward ones alone, so less is lost where the products rejoin. Surfaces, chains and routes of several steps aren't counted, and can be far faster. Against 5 measured rates of silanes' and aluminium alkyls' eliminations at high pressure, the rates were off by a mean factor of 18.1 in ωB97M-V, 19.8 in PBE0-D3(BJ) and 86.0 in r²SCAN-D4. As free-energy barriers, in ωB97M-V, 8 differences between them of over 0.2 eV (0.68 on average) were 29% off, and 100% had the right sign. So ωB97M-V missed our pass mark (tenfold, with differences under 50% off and 85% right in sign). No transition metal's rate was checked, nor the slowing at low pressure. These rates aren't in the simulation.", "Ru(acac)2(CO)2": {"fastest_at_400_°C": "Ru(acac)2(CO)2 → Ru(acac)2(CO) + CO", "log10 of a ceiling on the calculated channels' forward rate per second at 200, 300 and 400 °C": {"ωB97M-V": [0.8, 3.8, 5.8], "PBE0-D3(BJ)": [-1.2, 2.2, 4.5], "r²SCAN-D4": [-3.8, 0.0, 2.6], "ωB97M(2)": [-1.1, 2.2, 4.6], "CCSD(T)": [-0.4, 2.8, 5.1]}}, "N2O": {"fastest_at_400_°C": "N2O → N2 + O", "doubts": ["Some of these results are doubtful; see the notes after them."], "log10 of a ceiling on the calculated channels' forward rate per second at 200, 300 and 400 °C": {"ωB97M-V": [-8.2, -5.2, -3.2], "PBE0-D3(BJ)": [-12.3, -8.5, -5.9], "r²SCAN-D4": [-14.2, -10.2, -7.3], "ωB97M(2)": [-8.5, -5.5, -3.4], "CCSD(T)": [-7.4, -4.6, -2.6]}, "notes_on_the_results": {"doubts": ["The fastest channel, N2O → N2 + O, needs a change of spin, so its real rate may be lower by many powers of ten."]}}}}, "simulated_growth": {"about": "Simulated every 25 °C. Growth is the metal's atoms a nm² in the last cycle, and counts from 0.15. It's unlimited, as in chemical vapour deposition, if it's over 30 or if a dose of the precursor by itself still deposits over a quarter as much after 200 to 1,900 s of it, on the shared steps, which lack any traps or routes that this cycle's add. That deposit may then still be changing, by tenfold or more. What one reactant deposits otherwise is named at about that share, and etching is a net loss of the metal. Such rates assume an endless supply of gas. Self-limited growth needn't be saturated, since the cycle may clear the residues that stop a reactant by itself. A window is where growth is self-limited, the metal's share of the deposit is within 9 at.% of the film's, the precursor doesn't go on depositing with its residues, and no foreign solid is named. One is named only if it's favoured at the end of every dose (in unlimited growth, of the precursor's), among the elements and the incomplete set of compounds, nearly all binary, that were calculated. The face also has to hold over one atom a nm² of each of its foreign elements, even if only in whole ligands, so a solid may be favoured within a window too. Of several, the one that gains most for each of its atoms is named, though another may be more stable. All four functionals put every checked deposition from a halide, a carbonyl or RuO4 too far uphill, by about half of its enthalpy's mean size, so a lack of growth, or etching, may be false even where they agree.", "doubt": "The precursor's carbon has no sink in the model's main runs, so any that stays shuts the face, and limits the growth by assumption. A lack of deposition by the precursor alone, or a window's upper end, is therefore no sign that it's stable. In the other limit, if its carbon can also become graphite with no barrier, which may be too easy, the precursor alone first goes on depositing at 175 °C in rev-vdW-DF2. Only bare C atoms and chains become graphite, so any other fragments can jam the face, and delay that by over 100 K. Whether rev-vdW-DF2 has a window rests on which adsorbates are assumed to crowd each other.", "rev-vdW-DF2": {"outcomes": {"50 to 175 °C": "no growth of Ru, with solid C favoured", "200 to 275 °C": "self-limited growth, with solid C favoured", "300 to 600 °C": "self-limited growth", "625 °C": "no growth of Ru", "650 °C": "etching"}, "°C": [100, 150, 200, 250, 300, 350, 400], "Ru in a cycle": [0, 0.015, 0.38, 1.5, 2.3, 2.6, 2.9], "Ru from the precursor alone, with no sink for its carbon": [0, 0, 0, 0, 0, 0, 0], "Ru from the precursor alone, if its residues can form solids, and its carbon graphite, with no barrier": [0, 0.061, 2.5, 49, 460, 2900, 14000], "C left in broken ligands by its first dose": [12, 14, 18, 14, 12, 12, 11], "at_175_°C_where_the_cycles_give_no_growth": {"left_on_each_nm2": {"CH*": 10, "O*": 9.9, "CHC*": 1.3, "NO*": 0.83}, "most_limiting_step": "CHC* + O* → CHCO*, in the dose and purge of N2O. Its barrier on the bare face is 2.14 eV. Made ten times faster both ways, it raises the growth a few cycles later from 0.085 to 0.21, the most of 20 tried that pile up no residue. Over the last 20 of 200 more cycles the mean growth is 0.2 with that haste, and 0.085 without."}}, "r²SCAN+rVV10": {"outcomes": {"50 to 200 °C": "no growth of Ru, with solid C favoured", "225 to 300 °C": "self-limited growth, with solid C favoured", "325 to 650 °C": "self-limited growth"}, "°C": [100, 150, 200, 250, 300, 350, 400], "Ru in a cycle": [0, 0, 0.06, 0.85, 1.9, 2.7, 3.0], "Ru from the precursor alone, with no sink for its carbon": [0, 0, 0, 0, 0, 0, 0], "Ru from the precursor alone, if its residues can form solids, and its carbon graphite, with no barrier": [0, 0.011, 0.47, 11, 160, 1400, 8300], "C left in broken ligands by its first dose": [13, 12, 16, 16, 12, 12, 12], "at_200_°C_where_the_cycles_give_no_growth": {"left_on_each_nm2": {"O*": 13, "CH*": 9.2, "CHC*": 1.7, "H*": 0.68}, "most_limiting_step": "CHC* + O* → CHCO*, in the dose and purge of N2O. Its barrier on the bare face is 2.37 eV. Made ten times faster both ways, it raises the growth a few cycles later from 0.06 to 0.14, the most of 27 tried that pile up no residue. Over the last 20 of 200 more cycles the mean growth is 0.14 with that haste, and 0.06 without."}}, "optB88-vdW": {"outcomes": {"50 to 175 °C": "no growth of Ru, with solid C favoured", "200 to 275 °C": "self-limited growth, with solid C favoured", "300 to 600 °C": "self-limited growth", "625 to 650 °C": "etching"}, "°C": [100, 150, 200, 250, 300, 350, 400], "Ru in a cycle": [0, 0.023, 0.42, 1.5, 2.3, 2.6, 2.8], "Ru from the precursor alone, with no sink for its carbon": [0, 0, 0, 0, 0, 0, 0], "Ru from the precursor alone, if its residues can form solids, and its carbon graphite, with no barrier": [0, 0.21, 8.0, 130, 960, 4900, 22000], "C left in broken ligands by its first dose": [12, 15, 17, 12, 12, 11, 11], "at_175_°C_where_the_cycles_give_no_growth": {"left_on_each_nm2": {"O*": 9.2, "CH*": 7.4, "CHC*": 1.7, "N*": 0.95}, "most_limiting_step": "CHC* + O* → CHCO*, in the dose and purge of N2O. Its barrier on the bare face is 2.10 eV. Made ten times faster both ways, it raises the growth a few cycles later from 0.11 to 0.29, the most of 21 tried that pile up no residue. Over the last 20 of 200 more cycles the mean growth is 0.27 with that haste, and 0.11 without."}}, "RPBE": {"outcomes": {"50 to 500 °C": "no growth of Ru", "525 to 650 °C": "etching"}, "°C": [100, 150, 200, 250, 300, 350, 400], "Ru in a cycle": [0, 0, 0, 0, 0, 0, -0.013], "Ru from the precursor alone, with no sink for its carbon": [0, 0, 0, 0, 0, 0, 0], "Ru from the precursor alone, if its residues can form solids, and its carbon graphite, with no barrier": [0, 0, 0, 0, 0, 0, 0], "C left in broken ligands by its first dose": [0, 0, 0, 0, 0, 0, 0], "at_400_°C_where_the_cycles_give_no_growth": {"left_on_each_nm2": {"O*": 8.9}}}, "rev-vdW-DF2, if every adsorbate crowds every other": {"50 to 175 °C": "no growth of Ru, with solid C favoured", "200 to 475 °C": "no growth of Ru, with solid RuO2 favoured", "500 °C": "etching, with solid RuO2 favoured", "525 to 650 °C": "etching"}}, "one_simulated_cycle": {"about": "Cycle 7 of rev-vdW-DF2's simulation at 350 °C, on each nm². Only the largest amounts are given.", "doses": [{"dose": "Ru(acac)2(CO)2", "gases_given_off_less_taken_up": {"H2(g)": 17, "CO(g)": 14, "CO2(g)": 5.7, "Ru(acac)2(CO)2(g)": -2.6, "HCN(g)": 0.58, "H2O(g)": 0.031}, "left_after_its_purge": {"C2*": 3.9, "O*": 2.9, "C*": 0.96, "CHC*": 0.82, "CH*": 0.43, "N*": 0.058}}, {"dose": "N2O", "gases_given_off_less_taken_up": {"N2O(g)": -30, "N2(g)": 29, "CO2(g)": 8.4, "CO(g)": 1.8, "H2(g)": 0.62, "NO(g)": 0.59, "H2O(g)": 0.0064}, "left_after_its_purge": {"O*": 13, "CN*": 0.58, "N*": 0.058}}]}, "simulated_window_up_to_400_°C": {"rev-vdW-DF2": "300 to 400 °C", "r²SCAN+rVV10": "325 to 400 °C", "optB88-vdW": "300 to 400 °C", "RPBE": "none", "agreement": "The functionals disagree on whether there is one.", "rev-vdW-DF2, if every adsorbate crowds every other": "none", "what the precursor's own deposition leaves of each window if its carbon can also become graphite with no barrier": {"rev-vdW-DF2": "none", "r²SCAN+rVV10": "none", "optB88-vdW": "none"}, "caveat": "Within rev-vdW-DF2's window, a long dose of the precursor by itself favours solid C. It might go on decomposing on that solid, which the model can't show, so a real window may end far lower.", "solids_within_a_cycle": "At 350 °C rev-vdW-DF2 favours solid C after Ru(acac)2(CO)2, by 0.90 eV an atom; and RuO2 after N2O, by 0.04 eV an atom. The model keeps such atoms on top, for another dose to remove, so a real film may be less pure, or that solid.", "self-limited growth, without the window's other conditions": {"rev-vdW-DF2": "200 to 400 °C", "r²SCAN+rVV10": "225 to 400 °C", "optB88-vdW": "200 to 400 °C", "RPBE": "none"}}}